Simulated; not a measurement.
{"formula": "AgZn2GaTe4", "space_group": "I-42m", "property": "spin–orbit splittings at the band edges", "method": {"name": "r²SCAN with spin–orbit coupling", "program": "dft", "known_error": "In our tests on 11 semiconductors with no atom heavier than tellurium, r²SCAN's split-off energies were typically 5% under the measured ones (in Carrier and Wei, arXiv:cond-mat/0403409), while its gaps are usually too narrow, and its spin splittings have had only one test against measurement (Sakano et al., arXiv:1205.3005)."}, "notes": ["The bands, and so the gap, were made self-consistent with spin–orbit coupling, with no atom moved.", "The remaining notes are on the crystal's structure and ground state.", "r²SCAN+rVV10 puts Cu's and Ag's filled d levels too high, so such a compound's gap is typically 0.6 to 1.1 eV too narrow, and can close.", "With spin–orbit coupling a gap in r²SCAN+rVV10 is usually too narrow, so it needn't be nearer the real one than the gap without."], "values": {"r²SCAN_gap_without_the_coupling_eV": 1.28, "r²SCAN_gap_with_the_coupling_eV": 1.05, "valence_top_at": "Γ", "conduction_bottom_at": "Γ", "valence_split_off_energy_eV": 0.74, "valence_spin_splitting_meV": 0, "valence_spin_splitting_coefficient_α_eV_Å": 0.14, "conduction_spin_splitting_meV": 0, "conduction_spin_splitting_coefficient_α_eV_Å": "under 0.05"}, "structure": {"cell": {"a": 6.201, "c": 12.104}, "sites": [["Ag", "2a", 0, 0, 0], ["Zn", "4d", 0, 0.5, 0.25], ["Ga", "2b", 0, 0, 0.5], ["Te", "8i", 0.2411, 0.2411, 0.3717]], "relaxed_in": "r²SCAN+rVV10", "starting_structure": "a guess, made by putting other elements into a structure that a learned potential had relaxed, and scaling its cell"}, "ground_state": {"method": "r²SCAN+rVV10", "program": "dft", "energy_above_hull_meV_per_atom": 5, "magnetic_order": "none"}, "notes_on_the_results": {"notes": ["Without the coupling, the valence edge at Γ has three levels within 43 meV. With it, the second pair of levels there lies 28 meV lower than the first, and the third 757 meV lower. That fits one threefold level which the crystal field has split, with a split-off energy of 742 meV, though the levels' orbitals weren't examined.", "Without the coupling, the conduction edge isn't a threefold level that lies clear of the other bands, so it gets no split-off energy.", "Spins at the valence edge: the band's two branches lie within 1 meV of each other. Near Γ they part by 2αk, with a linear coefficient α of 0.14 eV Å across [0 0 1] and next to nothing along it. The spins turn the opposite way to k as k goes round the point, in Dresselhaus's pattern. Their component along any one axis makes up at most 50% of their squared length, with each direction of k weighted by its splitting squared. By the same measure, Rashba's pattern makes up 0%.", "Spins at the conduction edge: the band's two branches lie within 1 meV of each other. Near Γ they have no splitting that is linear in k, or one with a coefficient under 0.05 eV Å."]}, "run_times": {"this_property": ["r²SCAN single point, 2 runs (8 atoms): 11 s (36 k-points) and 13 s (200 k-points) on 4 vCPUs (AMD EPYC).", "r²SCAN single point with band energies, 2 runs (8 atoms, 36 k-points): 8 s (bands at 3 k-points) and 14 s (bands at 49 k-points) on 4 vCPUs (AMD EPYC).", "r²SCAN+SOC single point with band energies (8 atoms, 36 k-points, with a search for the band edges over many further k-points): 24 s on 16 vCPUs (AMD EPYC).", "Together these used 9.5 vCPU-minutes."]}}